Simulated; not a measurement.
{"formula": "ZnAlON", "space_group": "Pmc2_1", "property": "thermal expansion", "method": {"name": "the quasi-harmonic approximation to first order (Grüneisen's relation), by finite displacements in r²SCAN", "program": "The DFT code for the forces and stresses, with our own scripts for the phonons and their sums", "known_error": "In our test of r²SCAN on 31 insulators without moments, mostly simple and all bonded in three dimensions, the mean coefficient near 300 K was typically 9% from the measured one, and nine in ten were within 20%, while the seven whose axes were compared, all uniaxial, were typically 1 × 10⁻⁶/K off along an axis and 4 at worst, which a crystal that expands more may exceed."}, "notes": ["The phonons are frozen waves at 6 special wavevectors, in supercells of up to 32 atoms, with the crystal pulled and pushed by up to 0.8%.", "The modes and the stiffness are kept as at 0 K, so above 300 K a real crystal's coefficient usually rises further than these do.", "The full quasi-harmonic approximation, which lets the crystal soften as it swells and here, as a simplification, takes each frequency as a straight line in the strain, tends to overshoot in insulators.", "The listed modes are at the volume of 0 K, and their Grüneisen parameters are for pressure from all sides. A single mode's is less sure than a group's, above all at a low frequency.", "Left out are defects, melting and other changes of phase, and any anharmonicity beyond the modes' shift with strain.", "A mean coefficient is over the directions, and at one temperature unless a range is named. The bulk moduli are Reuss's bound. Those at 0 and 300 K are the static lattice's at those temperatures' volumes, so they have only the softening that comes from swelling. The modes are grouped by frequency, and their Grüneisen parameters are weighted by heat capacity. Those, the thermal pressures and any compliances are at the volume of 0 K with zero-point motion, and the mean coefficient is the thermal pressure over three times the modulus there.", "Wavevectors q are in the reciprocal axes of the conventional cell.", "The remaining notes are on the crystal's structure and ground state.", "The gap of an oxide of Zn, Cd, In or tetravalent Sn in r²SCAN is often half the real one."], "structure": {"cell": {"a": 3.146, "b": 5.514, "c": 5.084}, "sites": [["Zn", "2a", 0, 0.1504, 0], ["Al", "2b", 0.5, 0.3352, 0.4872], ["O", "2b", 0.5, 0.3609, 0.8456], ["N", "2a", 0, 0.1899, 0.3849]], "relaxed_in": "r²SCAN", "starting_structure": "a calculated one from the Open Quantum Materials Database"}, "values": {"mean_linear_expansion_at_300_K_1e-6_per_K": 5.0, "expansion_by_axis_at_300_K_1e-6_per_K": {"a": 3.3, "b": 7.9, "c": 3.9}, "thermal_pressure_by_axis_at_300_K_MPa_per_K": {"a": 2.2, "b": 2.9, "c": 2.4}, "compliances_at_0_K_per_TPa": {"S11": 4.03, "S22": 4.88, "S33": 4.05, "S12": -1.39, "S13": -0.71, "S23": -1.39}, "mean_linear_expansion_by_temperature_1e-6_per_K": {"100 K": 1.4, "200 K": 3.5, "300 K": 5.0, "400 K": 5.9, "500 K": 6.4, "700 K": 7.0, "1000 K": 7.3, "1300 K": 7.4}, "mean_linear_expansion_from_300_to_1000_K_1e-6_per_K": 6.7, "fully_quasi_harmonic_expansion_at_300_K_1e-6_per_K": 5.1, "mean_gruneisen_parameter_at_300_K": 0.96, "mean_frequency_by_third_of_the_modes_cm-1": {"lowest": 168, "middle": 414, "highest": 683}, "gruneisen_parameter_by_third_of_the_modes": {"lowest": 0.7, "middle": 1.2, "highest": 1.2}, "part_of_mean_expansion_by_third_of_the_modes_1e-6_per_K": {"lowest": 1.5, "middle": 2.2, "highest": 1.3}, "thermal_pressure_at_300_K_MPa_per_K": 2.5, "zero_point_swelling_percent_of_volume": 0.77, "volume_at_300_K_Å3_per_atom": 11.13, "density_at_300_K_g_per_cm3": 4.56, "static_bulk_modulus_GPa": 172, "bulk_modulus_at_0_K_GPa": 167, "bulk_modulus_at_300_K_GPa": 166, "heat_capacity_at_constant_pressure_at_300_K_J_per_K_mol_atoms": 17.6, "specific_heat_at_300_K_J_per_g_K": 0.576, "calculated_wavevectors": [{"at": "q = (0, 1/4, 0)", "percent_of_zone": 12.5, "modes_as_cm-1_and_gruneisen_parameter": [[55, -0.1], [62, -0.2], [105, 1.3], [111, 1.1], [158, 2.2], [160, 0.1], [166, 0.7], [204, -0.37], [264, 1.08], [306, 1.07], [325, 2.02], [363, 1.01], [368, 1.12], [408, 0.9], [521, 1.48], [554, 0.98], [579, 1.19], [595, 1.23], [658, 1.25], [677, 1.03], [715, 1.02], [759, 1.57], [770, 1.53], [798, 0.92]]}, {"at": "q = (0, 1/4, 1/2)", "percent_of_zone": 12.5, "modes_as_cm-1_and_gruneisen_parameter": [[105, 1.5], [105, 1.5], [130, 0.4], [130, 0.4], [169, 0.3], [169, 0.3], [182, 0.66], [182, 0.66], [290, 0.77], [290, 0.77], [346, 1.45], [346, 1.45], [365, 1.3], [365, 1.3], [525, 1.4], [525, 1.4], [605, 1.1], [605, 1.1], [686, 1.08], [686, 1.08], [741, 0.98], [741, 0.98], [764, 1.55], [764, 1.55]]}, {"at": "q = (1/4, 1/4, 0)", "percent_of_zone": 25.0, "modes_as_cm-1_and_gruneisen_parameter": [[100, -0.2], [111, 0.6], [135, 1.1], [159, 1.1], [168, 0.7], [174, 0.82], [259, 0.91], [275, 1.03], [296, 1.83], [360, 0.81], [363, 0.88], [376, 1.33], [411, 0.73], [464, 0.95], [511, 1.44], [548, 1.05], [561, 1.26], [579, 1.16], [649, 1.31], [661, 1.25], [667, 1.16], [690, 1.16], [787, 1.4], [847, 1.24]]}, {"at": "q = (1/4, 1/4, 1/2)", "percent_of_zone": 25.0, "modes_as_cm-1_and_gruneisen_parameter": [[127, 0.6], [127, 0.6], [139, 0.8], [139, 0.8], [164, 0.4], [164, 0.4], [276, 0.38], [276, 0.38], [323, 1.74], [323, 1.74], [357, 1.22], [357, 1.22], [425, 0.9], [425, 0.9], [527, 1.35], [527, 1.35], [591, 1.1], [591, 1.1], [660, 1.28], [660, 1.28], [693, 1.13], [693, 1.13], [805, 1.31], [805, 1.31]]}, {"at": "q = (1/2, 1/4, 0)", "percent_of_zone": 12.5, "modes_as_cm-1_and_gruneisen_parameter": [[140, 1.0], [146, 1.2], [154, 0.7], [171, 0.48], [173, 1.22], [193, 0.82], [257, 0.39], [287, 0.99], [342, 1.87], [380, 0.3], [405, 1.58], [412, 0.44], [470, 0.61], [490, 1.55], [527, 1.01], [547, 1.4], [548, 1.07], [575, 0.89], [646, 1.33], [651, 1.13], [668, 1.5], [700, 1.41], [769, 1.33], [796, 1.27]]}, {"at": "q = (1/2, 1/4, 1/2)", "percent_of_zone": 12.5, "modes_as_cm-1_and_gruneisen_parameter": [[129, 0.2], [129, 0.2], [152, 0.9], [152, 0.9], [174, 0.63], [174, 0.63], [280, -0.04], [280, -0.04], [358, 1.89], [358, 1.89], [368, 1.19], [368, 1.19], [508, 0.73], [508, 0.73], [544, 1.2], [544, 1.2], [566, 1.07], [566, 1.07], [654, 1.26], [654, 1.26], [682, 1.45], [682, 1.45], [779, 1.28], [779, 1.28]]}]}, "ground_state": {"method": "r²SCAN", "program": "dft", "energy_above_hull_meV_per_atom": 0, "magnetic_order": "none"}, "notes_on_the_results": {"notes": ["As a check, a set that samples the zone more coarsely (2 special wavevectors, in supercells of up to 32 atoms) gives a mean coefficient of 5.2 × 10⁻⁶/K and a mean Grüneisen parameter of 1.00, both at 300 K. Along an axis the two sets' coefficients differ by up to 0.3 × 10⁻⁶/K. Both sets were chosen by the learned potentials PET-OMAD and PET-MAD, which give 5.7 and 4.9 × 10⁻⁶/K for the mean coefficient at 300 K, on structures that the potentials relaxed and DFT didn't.", "In the coarser set of wavevectors, the Grüneisen parameters of the groups of modes differ by up to 0.08, and their mean frequencies by up to 3%.", "Modes with a negative Grüneisen parameter cancel under 1% of what the rest adds to the mean coefficient. In the coarser set that share is 0%.", "In DFT the crystal has no imaginary mode at the wavevectors that were calculated for these numbers, near the volume that zero-point motion gives it. It is stable throughout the zone in the learned potentials PET-OMAD, PET-MAD and PET-OMat, on structures that the potentials relaxed and DFT didn't.", "A separate calculation of its harmonic spectrum, by frozen waves, found no imaginary mode at its own wavevectors."]}, "run_times": {"this_property": ["The learned potential PET-OMAD, relaxation, and quasi-harmonic phonons in supercells (8-atom unit cell): 1.7 min on 4 vCPUs (AMD EPYC).", "The learned potential PET-MAD, relaxation, and quasi-harmonic phonons in supercells (8-atom unit cell): 2.2 min on 4 vCPUs (AMD EPYC).", "The learned potential PET-OMat, relaxation, and quasi-harmonic phonons in supercells (8-atom unit cell): 1.7 min on 4 vCPUs (AMD EPYC).", "r²SCAN single point, 30 runs (8 atoms, 240 k-points): 8 to 15 s each on 4 vCPUs (AMD EPYC), summing to 5.8 min.", "r²SCAN single point, 384 runs (32 atoms): from 8 s (48 k-points) to 22 s (60 k-points) on 16 vCPUs (AMD EPYC), summing to 94 min.", "Together these used 26 vCPU-hours."]}}